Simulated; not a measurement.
{"formula": "LaIr2SnGe", "space_group": "P4/nmm", "property": "orbital make-up of the electronic states", "method": {"name": "r²SCAN, with Löwdin's projections of the states", "program": "our DFT code", "known_error": "In our tests on 61 crystals, our DFT code and VASP agreed within 0.05 eV on a centre and 1 point on a share nine times in ten, but another choice of orbitals often changes a share by 10 to 60% of itself, and typically moves a centre by 0.1 eV, or by 0.3 for an early metal's d and 0.7 for a metal's p."}, "notes": ["Our DFT code projects the states on free atoms' orbitals, made orthogonal by Löwdin's method, and our own script averages over energy, so counts and shares are approximate.", "A shell's centre is the mean energy of the middle 80% of its filled states, over all its element's atoms, and its marks are the means around their 10% and 90% points. Its count includes its share of the bonds, so a formally empty shell has one too.", "Energies are from the Fermi level, and states are counted down to −12 eV, or −17 for La 5d, Sn 5s, Sn 5p, Ge 4s and Ge 4p. A shell may have gaps between its marks, so its centre is a mean and needn't be a level. Weight in a distant band can pull a mark far out, and the centre too.", "Densities of states are of both spins, and are converged to about 5%, except beside narrow peaks and in dips. Those at the Fermi level are averaged over about 0.1 eV, so beside a steep edge they take in its tail.", "The rest of the states lies in shells that aren't named, such as most elements' outer s, or in no orbital, as between the atoms. Most metals' empty p shells aren't projected on, so their neighbours' counts and shares take in part of that weight.", "The d shell of La is wide enough to take in part of the neighbours' states, so its weight in the filled states and at the Fermi level can be too high.", "The f shell of La is empty in the free atom, so its count is mixed in from other states, and its weight in the filled states and at the Fermi level depends much on the projection.", "These states are calculated without spin–orbit coupling, which would split Ir 5d and Sn 5p."], "caution": "The crystal's structure or ground state is in some doubt; see the notes after the results.", "structure": {"origin_choice": 2, "cell": {"a": 4.429, "c": 10.426}, "sites": [["La", "2c", 0.25, 0.25, 0.266], ["Ir", "2a", 0.75, 0.25, 0], ["Ir", "2c", 0.25, 0.25, 0.6111], ["Sn", "2c", 0.25, 0.25, 0.863], ["Ge", "2b", 0.75, 0.25, 0.5]], "relaxed_in": "r²SCAN", "starting_structure": "a calculated one from the Open Quantum Materials Database"}, "values": {"filled_shells": {"La 5d": {"electrons_per_atom": 2.1, "centre_eV": -2.62, "lower_mark_eV": -7.7, "upper_mark_eV": -0.3}, "La 4f": {"electrons_per_atom": 0.2, "centre_eV": -1.74, "lower_mark_eV": -4.9, "upper_mark_eV": -0.2}, "Ir 5d": {"electrons_per_atom": 8.1, "centre_eV": -2.64, "lower_mark_eV": -4.7, "upper_mark_eV": -1.1}, "Sn 5s": {"electrons_per_atom": 1.3, "centre_eV": -8.15, "lower_mark_eV": -9.3, "upper_mark_eV": -3.4}, "Sn 5p": {"electrons_per_atom": 2.7, "centre_eV": -3.47, "lower_mark_eV": -5.4, "upper_mark_eV": -0.9}, "Ge 4s": {"electrons_per_atom": 1.4, "centre_eV": -9.04, "lower_mark_eV": -10.8, "upper_mark_eV": -4.0}, "Ge 4p": {"electrons_per_atom": 2.7, "centre_eV": -3.55, "lower_mark_eV": -7.0, "upper_mark_eV": -0.5}}, "states_at_the_fermi_level_per_eV_per_atom": 0.59, "mean_states_per_eV_per_atom_in_ranges_from_the_fermi_level": {"−1.5 to 0 eV": 0.65, "−0.3 to 0 eV": 0.63, "0 to 0.3 eV": 0.44, "0 to 1.5 eV": 0.45}, "shares_at_the_fermi_level_percent": {"Ir 5d": 33, "La 5d": 27, "Ge 4p": 18, "Sn 5p": 10, "La 4f": 3, "Sn 5s": 2, "Ge 4s": 1, "the rest": 7}, "states_at_the_fermi_level_per_eV_per_atom_of_its_element": {"La 5d": 0.79, "La 4f": 0.093, "Ir 5d": 0.49, "Sn 5s": 0.064, "Sn 5p": 0.29, "Ge 4s": 0.023, "Ge 4p": 0.54}}, "ground_state": {"method": "r²SCAN", "program": "our DFT code", "energy_above_hull_meV_per_atom": 51, "magnetic_order": "none"}, "notes_on_the_results": {"notes": ["Within 1.5 eV of the Fermi level the density of states, per eV and atom and averaged over about 0.1 eV, is highest (0.96) at the lower end of that range. Within 1.5 eV of the Fermi level it is lowest (0.36) at the upper end of that range.", "The remaining notes are on the crystal's structure and ground state.", "The crystal lies 51 meV per atom above another structure of this formula, one from our own calculations in space group P4/nmm too but with its atoms arranged differently."]}, "run_times": {"this_property": ["Our DFT code, r²SCAN single point with density of states (10 atoms, 256 k-points, 1,575-point k-mesh for the density of states): 23 s on 16 vCPUs (AMD EPYC)."]}}